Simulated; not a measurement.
{"material": "amorphous As₃₂Sb₃₁Te₃₇", "nominal_atomic_percent": {"As": 32.0, "Sb": 31.0, "Te": 37.0}, "how_its_cells_were_made": "A learned potential (a NEP) cooled 6 melts of about 99 atoms (starting temperature 1200 K) at 0.7 to 2.1 K/ps, under 0.3 GPa, and another, PET-MAD, annealed them. VASP, in r²SCAN+rVV10 without spin, then relaxed each glass's atoms and volume at 0 K. The melts were cooled under a load, which was chosen to bring six trial glasses near their measured densities. So fast a quench leaves more disorder than a real glass has, and the composition may really crystallise or unmix.", "cell": "Number 5 of 6. One cell's values scatter about the glass's.", "atoms_in_the_cell": {"As": 32, "Sb": 32, "Te": 37}, "structure": {"method": "A learned potential's quench, last relaxed in r²SCAN+rVV10 by our DFT code.", "cubic_cell_side_angstrom": 14.802, "positions_angstrom": {"As": [[14.79, 4.87, 3.61], [13.06, 2.58, 11.86], [7.77, 10.84, 13.91], [8.39, 13.07, 8.62], [8.24, 13.82, 12.62], [7.49, 11.57, 6.9], [3.52, 1.82, 14.59], [0.69, 14.77, 8.81], [7.69, 2.17, 8.14], [2.29, 2.09, 12.43], [2.11, 6.5, 8.83], [7.7, 7.76, 1.93], [10.8, 2.0, 10.78], [12.48, 4.43, 2.74], [1.61, 3.51, 2.33], [2.69, 13.65, 9.69], [6.58, 8.67, 14.12], [6.21, 2.14, 12.13], [0.31, 0.27, 14.67], [6.8, 0.06, 9.08], [2.64, 14.31, 0.14], [9.42, 1.94, 13.83], [8.04, 0.87, 11.02], [14.15, 14.18, 10.73], [1.87, 4.48, 10.26], [1.61, 14.49, 12.67], [7.63, 11.43, 3.01], [10.48, 14.54, 13.4], [12.08, 13.88, 2.24], [5.88, 5.44, 10.51], [9.05, 1.92, 1.48], [5.61, 0.62, 13.93]], "Sb": [[4.31, 5.75, 7.47], [13.28, 8.25, 7.43], [14.07, 5.03, 11.2], [3.56, 6.11, 11.75], [14.17, 6.48, 1.25], [6.0, 9.31, 3.32], [11.46, 3.77, 13.69], [14.2, 2.35, 5.36], [2.27, 13.46, 5.36], [6.25, 12.41, 0.9], [11.03, 4.91, 6.69], [6.44, 13.03, 4.81], [14.6, 11.32, 11.02], [0.68, 5.61, 6.69], [4.93, 9.23, 11.97], [13.86, 9.98, 3.29], [13.78, 12.76, 0.4], [8.29, 8.39, 5.5], [6.32, 2.11, 1.23], [8.36, 11.55, 11.15], [10.59, 14.01, 7.15], [12.09, 8.21, 11.91], [0.1, 12.63, 7.13], [9.79, 13.45, 0.95], [3.6, 3.64, 4.17], [4.93, 11.28, 7.75], [6.89, 5.45, 3.0], [6.98, 7.9, 10.39], [9.43, 9.3, 8.1], [1.22, 8.46, 13.68], [10.36, 2.0, 8.08], [7.26, 4.83, 12.8]], "Te": [[12.97, 2.56, 1.0], [10.02, 8.03, 3.28], [8.78, 14.77, 4.66], [11.32, 2.87, 4.58], [3.8, 11.04, 5.09], [12.36, 6.9, 5.07], [11.73, 10.58, 7.1], [14.65, 8.4, 10.69], [13.35, 8.99, 14.48], [0.79, 1.17, 3.15], [2.03, 11.1, 9.03], [5.52, 11.88, 11.15], [13.22, 14.47, 5.6], [10.02, 10.65, 0.43], [9.7, 4.38, 10.79], [0.48, 9.64, 5.71], [10.9, 7.09, 9.05], [8.69, 7.42, 12.97], [11.59, 11.72, 3.67], [7.96, 5.59, 5.7], [5.58, 8.31, 7.77], [1.72, 7.94, 1.73], [9.07, 4.57, 1.42], [4.42, 10.23, 1.0], [7.1, 1.97, 5.61], [13.54, 4.06, 8.13], [4.12, 1.89, 10.56], [1.61, 11.34, 13.19], [3.48, 6.43, 4.79], [4.72, 5.38, 14.25], [4.93, 0.22, 2.77], [2.21, 3.08, 6.6], [0.78, 12.02, 2.44], [0.61, 5.17, 13.82], [11.75, 13.77, 9.89], [4.04, 14.29, 7.45], [11.61, 11.0, 11.56]]}}, "density": {"method": "The volume that VASP's r²SCAN+rVV10 gave after the learned potential's quench.", "known_error": "It was about 4% under the measured density in 32 chalcogenide glasses and films.", "g_per_cm3": 5.64}, "thermal_conductivity": {"method": "Calculated by the harmonic theory of Allen and Feldman, in r²SCAN+rVV10 without spin, by our plane-wave PAW DFT code. That relaxed the cell's atoms again at its volume, to 0.003 eV/Å, and found its force constants by perturbation theory, at 300 eV and Γ. They were interpolated to 4×4×4 wavevectors. The long-ranged forces of the Born charges are left out in this cell, where the filled and empty levels at that k-point, which may be a defect's, lie within 0.5 eV, and the levels there are smeared by 0.05 eV. A mode's diffusivity sums its couplings to the others by the heat flux, and we gave that sum's delta function a Gaussian's standard deviation of 0.3 meV, which is four spacings of the lower half of the modes. The modes have Bose–Einstein statistics, and the structure is frozen at every temperature. Anharmonicity, the long free paths of sound waves, any electrons' heat and a film's interfaces are left out.", "known_error": "It usually reads low, and it failed its check on changes. For about 35 chalcogenide glasses and films at room temperature, it gave a median of about 0.75 of the measured value, and 0.6 to 1.15 for eight in ten. Most bulk selenides read about 0.7, as did Ge₂Sb₂Te₅, the best-measured film, while one laboratory's films and two Te-rich glasses mostly read high. It followed the changes among bulk Ge–Ga–Se glasses, but among like tellurides it did worse than assuming none. Other temperatures are unchecked, and many such glasses soften or crystallise below 600 K.", "cautions": ["Some of these results are doubtful; see the notes after them."], "at_300_k_w_per_m_k": 0.152, "along_x_y_and_z_at_300_k_w_per_m_k": [0.137, 0.147, 0.17], "by_temperature_w_per_m_k": {"100 K": 0.142, "150 K": 0.148, "200 K": 0.15, "250 K": 0.151, "300 K": 0.152, "400 K": 0.152, "500 K": 0.152, "600 K": 0.153}, "notes_on_the_results": {"cautions": ["In this cell, some interpolated modes away from Γ are imaginary, and are left out.", "In this cell, halving or doubling the Gaussian changes the value at 300 K by 14%.", "In this cell, halving or doubling the Gaussian changes the value at 100 K by 15%."]}}, "notes_on_the_results": {"remarks": ["2 of the 6 melts showed Bragg peaks at first, and ended amorphous only when cooled again, faster."]}, "run_times": ["r²SCAN+rVV10 relaxation, perturbation theory and Allen–Feldman sums in our DFT code (101 atoms): 2,622 s on 16 vCPUs (AMD EPYC)."]}